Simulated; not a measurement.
{"formula": "GdGa0.875Sc0.125O3", "space_group": "Pnma", "property": "random alloy", "of": {"alloy": "GdGa1-xScxO3", "x": 0.125}, "method": {"name": "r²SCAN on a special quasirandom cell of 80 atoms, at 0 K and without the entropy of mixing; the gap is HSE06's without spin–orbit coupling, from that cell's highest filled level to its lowest empty one", "program": "The DFT code, and icet 4.0 for the arrangement", "known_error": "In our tests on crystals other than halides to which it gave 4 to 6 eV, HSE06 missed 14 measured band gaps by 0.4 eV on average, nearly always too narrow, and 28 edges of absorption by as much, either way."}, "notes": ["The gap is that of one small arrangement, whose outermost levels may lie on a few atoms, so it can differ in a larger cell.", "In our tests two codes' mixing energies differed by up to 1.3 meV per atom, which here would be 0.06 eV in the interaction parameter.", "r²SCAN can choose the wrong magnetic order for an end member, or give one to a crystal that really has none.", "The cell holds only 2 Sc atoms, so it is a rough stand-in for a random alloy.", "The distances are means over each shared site's 6 nearest atoms."], "values": {"band_gap_eV": 5.86, "mixing_energy_meV_per_atom": 3.4, "interaction_parameter_eV_per_shared_site": 0.153, "formation_energy_eV_per_atom": -3.043, "net_spin_moment_μB_per_atom": 0.0, "mean_sizes_of_spin_moments_in_atomic_spheres_μB": {"Gd": 6.86}, "density_g_per_cm3": 7.93, "volume_Å3_per_atom": 11.39, "volume_above_vegards_law_percent": 0.1, "mean_nearest_neighbour_distances_Å": {"Ga–O": 1.99, "Sc–O": 2.07}}, "structure": {"cell": {"a": 5.572, "b": 7.652, "c": 5.341}, "sites": [["Gd", "4c", 0.061, 0.25, 0.4842], [{"Ga": 0.875, "Sc": 0.125}, "4a", 0, 0, 0], ["O", "4c", 0.469, 0.25, 0.5996], ["O", "8d", 0.1999, 0.5519, 0.6991]], "relaxed_in": "r²SCAN", "starting_structure": "one between the relaxed GdGaO3 and GdScO3, both begun in the structure of GdGaO3, which is a calculated one from the Materials Project"}, "ground_state": {"method": "r²SCAN", "program": "dft", "energy_above_hull_meV_per_atom": 25}, "notes_on_the_results": {"notes": ["Among measured and predicted phases the hull is of Gd3Ga5O12 (Ia-3d), Gd3GaO6 (Cmc2_1) and GdScO3 (Pnma), and lies 22 meV per atom below the end members in this structure, from which the mixing energy is taken.", "The cell's spins were started in the antiferromagnetic order that was found for GdGaO3. No other start was tried, so a lower state may exist, and a real alloy's spins may be disordered. The mixing energy is taken from each end member's own lowest state, which for GdScO3 is antiferromagnetic.", "The structure is the supercell's average, in GdGaO3's symmetry, and the atoms lie up to 0.10 Å from its sites. A learned potential took the relaxation's first steps, and DFT finished it.", "The formation energy is relative to ferromagnetic hcp Gd, α-Ga, hcp Sc (ferromagnetic in r²SCAN, unlike the real metal; the moments lower that metal by about 40 meV per Sc atom) and O₂ molecules."]}, "run_times": {"this_property": ["r²SCAN single point, 15 runs (spin-polarised): from 9 s (20 atoms, 36 k-points, light settings) to 2.1 min (20 atoms, 200 k-points) on 4 vCPUs, summing to 7.1 min.", "r²SCAN single point, 7 runs (40 atoms, spin-polarised, light settings): from 11 s (3×3×3 k-mesh) to 15 s (24 k-points) on 16 vCPUs (AMD EPYC), summing to 88 s.", "r²SCAN single point (40 atoms, 18 k-points, spin-polarised, light settings): 3 s on one H100 GPU.", "r²SCAN relaxation (20 atoms, 36 k-points, spin-polarised, 5 steps): 40 s on 4 vCPUs (Intel Xeon Platinum 8488C).", "r²SCAN single point with band energies (20 atoms, 200 k-points, bands at 73 k-points, spin-polarised): 4 s on one H100 GPU.", "r²SCAN single point with band energies (20 atoms, 200 k-points, bands at 15 k-points, spin-polarised): 54 s on 4 vCPUs (AMD EPYC 9R45).", "The learned potential PET-OMat, first guess at the structure, which DFT may not use (20 atoms): 7 s on 4 vCPUs (Intel Xeon).", "r²SCAN single point, 12 runs (20 atoms, spin-polarised): from 12 s to 27 s (both of those: 36 k-points, light settings) on 4 vCPUs, summing to 4.1 min.", "r²SCAN single point, 13 runs (spin-polarised): from 13 s (40 atoms, 3×3×3 k-mesh, light settings) to 5.0 min (80 atoms, 48 k-points) on 16 vCPUs (Intel Xeon), summing to 9.0 min.", "r²SCAN relaxation, 3 runs (spin-polarised): from 9 s (20 atoms, 36 k-points, 6 steps) to 3.6 min (80 atoms, 3×3×3 k-mesh, 5 steps) on 16 vCPUs, summing to 4.0 min.", "r²SCAN single point with band energies, 4 runs (spin-polarised): from 23 s (20 atoms, 150 k-points, bands at 4 k-points) to 9.4 min (80 atoms, 48 k-points, bands at 7 k-points) on 16 vCPUs (Intel Xeon), summing to 19 min.", "The learned potential PET-OMat, relaxations of the shaken end members, with the choice of their supercell (80 atoms): 39 s on 4 vCPUs (AMD EPYC).", "icet and the learned potential PET-OMat, search for a special quasirandom structure, and its relaxation to start DFT from (80 atoms): 34 s on 4 vCPUs (Intel Xeon).", "HSE06 single point (80 atoms, 8 k-points, spin-polarised): 3.0 min on 32 vCPUs (Intel Xeon).", "Together these used 11 vCPU-hours and 7 s of an H100.", "Its runs, timed or not, include those on its pure end members."]}}